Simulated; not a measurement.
{"material": "amorphous C₈₆Si₁₄ at 2.152 g/cm³", "family": "covalent amorphous films", "design": {"base": "C", "second": "Si", "second_percent": 14, "third": null, "third_percent": 0, "fourth": null, "fourth_percent": 0, "packing": 70}, "nominal_atomic_percent": {"C": 86.0, "Si": 14.0}, "method": "One cell of this glass, which learned potentials quenched from the melt and DFT then relaxed. One cell's values scatter about the glass's. Springs hindered gas molecules from forming while it was hot, and where there is Si they also hinder any O from bonding to C or H. The density is an input. So fast a quench leaves far more dangling bonds than a real film has, and the composition may really crystallise or unmix. VASP then calculated the cells in r²SCAN+rVV10 at one k-point, without spin. A cell counts as relaxed if no force is over 0.15 eV/Å. A learned potential proposes how the ions follow a strain or a field, and directions in which it slides are pinned. That can leave one cell's modulus a fifth too high. The moduli are Voigt's averages, an upper bound. Neighbours are counted within 0.4 Å of the sum of their covalent radii but not across four-membered rings, and their means are over the atoms other than hydrogen. The mean bond length averages each kind of bond's median, and leaves out bonds to hydrogen. The formation energy is from the elements' crystals and molecules, whose runs had their own cutoff and k-meshes, with no correction. The electrons' responses are plain r²SCAN's. The spectrum is of independent electrons on a finer mesh, with the empty bands raised by HSE06's shift. The index is at 633 nm, from ε∞ in a finite field, with that spectrum's dispersion. A defect's absorption can pull a cell's index below √ε∞.", "check_against_measurements": {"summary": "Against measurements on deposited films, at their measured densities, this method's mean error, and its root-mean-square error in a change, were: Young's modulus 15% high and 31% (9 cases, and 4 with no value); index 31% high and 76% (10 cases, and 7 with no value); dielectric constant κ 4% low and 23% (13 cases, and 1 with no value). Over amorphous materials of all sorts, they were 1% high and 2% for 50 bond lengths, and 1% high and 13% for 53 coordination numbers. The index did no better than predicting no change. No formation energy or thermal conductivity was compared.", "properties": {"Young's modulus": {"bar": "missed, with an error in a change of 31%, against a bar of 22% and 143% for predicting no change", "least_change_taken_as_resolved": "37%"}, "dielectric constant κ": {"bar": "missed, with an error in a change of 23%, against a bar of 15% and 40% for predicting no change", "least_change_taken_as_resolved": "27%"}, "mean bond length": {"bar": "missed, with an error in a change of 2.7% among films, against a bar of 2% and 22% for predicting no change", "least_change_taken_as_resolved": "4%"}, "mean coordination number": {"bar": "missed, with an error in a change of 13% (15% among films), against a bar of 10% and 69% for predicting no change", "least_change_taken_as_resolved": "17%"}}, "failed": {"refractive index": "an error in a change of 76%, against a bar of 3.5% and 18% for predicting no change"}}, "atoms_in_the_cell": {"C": 86, "Si": 14}, "density_g_per_cm3": 2.152, "youngs_modulus_gpa": 184.622, "mean_coordination": 3.18, "mean_bond_length_angstrom": 1.601, "formation_energy_ev_per_atom": 0.605, "pressure_gpa": -2.644, "bulk_modulus_gpa": 124.259, "shear_modulus_gpa": 73.709, "hse06_gap_between_levels_at_gamma_ev": 0.299, "failures": ["It gave no response to a field. Its gap in r²SCAN is under 0.25 eV, which is too narrow for a finite field."], "structure_from_the_learned_potential": {"cubic_cell_side_angstrom": 10.324, "positions_angstrom": {"C": [[3.92, 5.15, 2.632], [3.338, 0.386, 8.785], [7.16, 5.023, 3.739], [3.464, 3.84, 0.692], [8.534, 1.53, 9.833], [0.054, 2.844, 4.392], [9.653, 8.292, 1.618], [5.141, 0.834, 3.108], [2.239, 8.919, 5.696], [7.859, 3.012, 7.01], [6.546, 9.005, 3.997], [0.232, 7.167, 1.445], [0.303, 9.729, 7.096], [4.414, 6.718, 9.055], [2.026, 7.347, 3.687], [5.061, 9.318, 7.921], [6.569, 5.142, 0.821], [8.623, 2.493, 5.94], [6.037, 8.155, 7.662], [3.365, 3.982, 2.138], [7.001, 6.449, 9.053], [6.065, 0.033, 4.196], [7.9, 8.725, 4.038], [0.629, 10.186, 2.39], [6.553, 9.484, 0.231], [6.8, 3.931, 3.084], [8.103, 7.313, 8.776], [0.139, 6.747, 10.24], [2.733, 7.152, 0.419], [8.522, 8.58, 6.765], [2.399, 3.889, 10.281], [9.812, 8.76, 6.349], [4.65, 9.983, 9.105], [7.862, 4.083, 9.277], [3.735, 9.039, 5.652], [8.226, 1.361, 5.145], [9.19, 7.55, 9.776], [2.191, 2.673, 8.405], [6.811, 1.156, 4.984], [7.634, 8.223, 7.678], [1.689, 6.978, 9.777], [5.296, 9.921, 0.045], [1.567, 3.732, 9.273], [7.274, 6.342, 3.899], [0.774, 1.152, 2.866], [5.988, 1.844, 5.974], [1.858, 9.793, 1.732], [3.99, 9.507, 7.013], [7.561, 2.931, 1.04], [2.535, 2.909, 7.082], [8.309, 7.313, 4.149], [0.076, 7.998, 5.207], [7.84, 9.604, 0.479], [9.819, 9.378, 2.632], [9.683, 7.091, 4.402], [7.137, 5.192, 9.831], [3.371, 6.478, 8.126], [4.554, 1.758, 5.867], [8.098, 0.763, 0.671], [2.027, 1.721, 2.4], [3.121, 5.643, 5.8], [10.324, 4.234, 6.419], [1.706, 9.685, 6.83], [6.957, 4.052, 1.611], [2.703, 0.572, 1.717], [3.768, 6.375, 6.732], [8.426, 3.982, 7.902], [9.669, 4.568, 7.61], [9.776, 3.201, 5.595], [6.513, 2.597, 7.034], [8.929, 9.754, 3.661], [3.089, 1.694, 9.113], [9.119, 0.732, 4.241], [3.885, 2.493, 6.801], [1.479, 8.144, 4.868], [2.396, 3.051, 2.7], [1.996, 6.446, 8.528], [8.047, 2.898, 10.039], [8.872, 8.504, 0.469], [4.068, 6.843, 0.11], [7.564, 1.654, 1.66], [5.792, 6.995, 8.584], [9.285, 0.913, 8.806], [9.998, 0.229, 8.061], [2.846, 10.075, 7.589], [10.174, 1.603, 3.808]], "Si": [[4.279, 0.351, 4.7], [1.284, 3.994, 3.782], [4.989, 7.596, 5.969], [5.132, 3.22, 8.03], [5.106, 6.159, 1.511], [5.69, 7.357, 3.595], [0.549, 5.29, 8.856], [1.843, 4.3, 5.995], [3.477, 6.205, 4.071], [0.522, 6.222, 3.208], [6.595, 2.001, 3.214], [4.52, 0.665, 1.397], [4.422, 2.505, 10.178], [1.965, 7.957, 1.871]]}}, "structure_relaxed_by_dft": {"cubic_cell_side_angstrom": 10.324, "positions_angstrom": {"C": [[3.935, 5.101, 2.607], [3.305, 0.364, 8.795], [7.135, 5.021, 3.74], [3.415, 3.816, 0.692], [8.526, 1.541, 9.802], [0.099, 2.799, 4.425], [9.654, 8.269, 1.627], [5.161, 0.843, 3.116], [2.238, 8.934, 5.659], [7.887, 3.031, 7.003], [6.53, 9.005, 4.014], [0.233, 7.151, 1.443], [0.306, 9.752, 7.048], [4.387, 6.805, 9.048], [2.018, 7.285, 3.695], [5.057, 9.363, 7.91], [6.566, 5.142, 0.817], [8.656, 2.474, 5.955], [6.037, 8.192, 7.663], [3.387, 3.921, 2.145], [6.977, 6.46, 9.059], [6.074, 0.047, 4.217], [7.893, 8.704, 3.966], [0.655, 10.143, 2.408], [6.549, 9.494, 0.209], [6.814, 3.914, 3.081], [8.065, 7.324, 8.799], [0.15, 6.758, 10.234], [2.718, 7.122, 0.433], [8.542, 8.582, 6.814], [2.297, 3.867, 0.015], [9.81, 8.747, 6.346], [4.644, 9.997, 9.093], [7.875, 4.1, 9.254], [3.739, 9.109, 5.615], [8.231, 1.35, 5.159], [9.186, 7.559, 9.785], [2.113, 2.606, 8.435], [6.817, 1.151, 5.042], [7.616, 8.245, 7.698], [1.665, 6.986, 9.791], [5.291, 9.922, 0.05], [1.532, 3.724, 9.272], [7.242, 6.337, 3.898], [0.797, 1.106, 2.904], [6.001, 1.857, 6.011], [1.884, 9.765, 1.747], [3.964, 9.554, 7.006], [7.587, 2.939, 1.027], [2.509, 2.861, 7.123], [8.304, 7.315, 4.076], [0.081, 7.948, 5.213], [7.839, 9.597, 0.47], [9.83, 9.364, 2.627], [9.677, 7.079, 4.378], [7.122, 5.193, 9.81], [3.338, 6.592, 8.102], [4.552, 1.763, 5.915], [8.109, 0.771, 0.638], [2.047, 1.685, 2.429], [3.159, 5.618, 5.815], [0.037, 4.229, 6.428], [1.685, 9.708, 6.789], [6.977, 4.057, 1.606], [2.716, 0.56, 1.72], [3.75, 6.436, 6.714], [8.448, 4.007, 7.888], [9.678, 4.607, 7.587], [9.826, 3.167, 5.626], [6.538, 2.636, 7.054], [8.923, 9.739, 3.638], [3.046, 1.664, 9.148], [9.121, 0.698, 4.258], [3.885, 2.497, 6.854], [1.488, 8.106, 4.873], [2.433, 3.0, 2.752], [1.976, 6.502, 8.511], [8.056, 2.908, 10.018], [8.859, 8.495, 0.479], [4.052, 6.844, 0.102], [7.597, 1.653, 1.65], [5.765, 7.058, 8.592], [9.29, 0.925, 8.781], [9.999, 0.252, 8.025], [2.812, 10.066, 7.592], [10.194, 1.555, 3.838]], "Si": [[4.27, 0.406, 4.689], [1.308, 3.961, 3.808], [5.004, 7.656, 5.971], [5.176, 3.299, 8.034], [5.129, 6.179, 1.503], [5.641, 7.356, 3.647], [0.568, 5.292, 8.823], [1.882, 4.293, 6.044], [3.513, 6.174, 4.074], [0.511, 6.182, 3.188], [6.616, 2.011, 3.194], [4.528, 0.673, 1.38], [4.417, 2.537, 10.119], [1.971, 7.928, 1.893]]}}, "run_times": ["melt and quenches on learned NEPs in LAMMPS, and an anneal on PET-MAD-S 1.6, 6 runs (100 atoms): 5,088 to 7,277 s each on 4 vCPUs (AMD EPYC).", "r²SCAN+rVV10 relaxation in VASP, 5 runs (100 atoms): 422 to 776 s each on 16 vCPUs (AMD EPYC, Intel Xeon).", "a step, with no result, 3 runs: 52 to 3,837 s each on 16 vCPUs (AMD EPYC).", "r²SCAN+rVV10 elastic constants in VASP, 5 runs (100 atoms): 799 to 1,055 s each on 16 vCPUs (AMD EPYC).", "HSE06 levels in VASP, 3 runs (100 atoms): 81 to 161 s each on 16 vCPUs (AMD EPYC).", "r²SCAN optical spectrum in VASP, 3 runs (100 atoms): 358 to 431 s each on 16 vCPUs (AMD EPYC)."]}